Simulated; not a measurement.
{"property": "XPS core-level shifts at a defect", "host": "monoclinic HfO₂", "formula": "HfO2", "space_group": "P2_1/c", "defect": "an interstitial Rh", "symbol": "Rh_i(+3)", "charge": 3, "series": ["Core-level shifts of Rh in monoclinic HfO₂", "Core-level shifts of the host's atoms around an interstitial guest in monoclinic HfO₂"], "method": "Every value is calculated by DFT, and not measured, in the plane-wave PAW program VASP 6.6.1. The cell has 144 sites, on a lattice from r²SCAN in our DFT code, with one mean-value k-point, a cutoff of 410 eV and the PAW files Hf_sv_GW, O and Rh_pv. The start is the lowest state of this charge in an earlier search of many sites, shapes and spins, in r²SCAN and HSE06. Its relaxation is in the meta-GGA r²SCAN, as a closed shell. That state's bonds, charges and core levels are used to choose at most three atoms, within 5.5 Å of the defect. On that structure, r²SCAN, the screened hybrid HSE06 and the GGA PBEsol give each one's binding energy as the difference of two total energies (ΔSCF), without and with a whole core hole. Its electron leaves the cell, the valence electrons relax, and the atoms and the other core electrons are held. The hole has no spin, and there is no spin–orbit coupling. Such an energy holds a constant of the PAW file, so only its shift is given, from a reference in the same supercell. Our own code aligns each cell with the perfect one by its far atoms' core levels, and takes out the potential of a charged defect's images, as Kumagai and Oba's point charges (Phys. Rev. B 89, 195205) in the crystal's calculated static permittivity. Bader charges are from critic2, with the smooth valence density summed in the whole density's basins, so they can differ from all-electron ones. The warm-ups start from neutral atoms' density, which in a charged cell draws a harmless warning from VASP's mixer (BRMIX).", "definitions": "A positive shift is to a higher binding energy. It's that between two peaks of one sample, with one Fermi level, in the limit of few defects. A defect that moves the Fermi level also moves all the peaks together, which isn't counted. A charged defect's own potential is counted, with no screening by free carriers or by a nearby defect of the other sign. The initial-state part is from the Kohn–Sham core level in the ground state, and the screening part is the rest, which is negative where the electrons screen the hole better than at the reference. The final state is the one that an SCF with a closed shell reached, and there are no satellites, widths or intensities. Few atoms lie beside a dilute defect, so a shift doesn't show that its peak could be seen. A small v is a vacancy.", "lab_check": "This method missed its lab check, whose mark was a mean miss of 25%. On 36 shifts of a host's atom with one or two known bonds changed, r²SCAN's mean miss was 0.63 eV, or 56% of the measured shifts' mean size (59% in HSE06 and 52% in PBEsol). Of the 34 that were measured at 0.3 eV or more, it gave 33 the right sign and 1 almost no shift, but it gave the smaller shift of Si–H in silicon the wrong sign. All are lines of O, C, Si, Ge or As, so no metal's line was checked, and none was measured at a lone defect in a bulk crystal. They are of the same bond at a surface, at an interface or in a film, where its strain, screening and charge differ. Our shift was too large in 13 of the 14 where our defect was charged (mostly O–H), and too small in 15 of the 22 where it was neutral. On 6 shifts between two forms of a guest, mostly in heavily doped or implanted samples, r²SCAN's mean miss was 2.55 eV (89%), with every sign right. Most of that miss is from two shifts in SiO₂ between forms of opposite charge, which it made about 2.5 times too large.", "known_error": "In our tests in r²SCAN, a cell about twice as large moved 35 shifts at 16 charged defects by a mean 0.02 eV (1.5% of their mean size) and at most 0.08, and 12 shifts at 6 neutral ones by a mean 0.04 eV (6%) and at most 0.15, at a deep defect in silicon. A cutoff of 600 eV with harder PAW files for the light elements moved 20 shifts by a mean 0.01 eV (0.7%). Like atoms' core levels in the perfect cells differ by up to 0.04 eV, and mostly by under 0.01, so a shift of under 0.1 eV means little. Searching 47 defects again, with three times the random moves, found a state that was over 0.1 eV lower at 5 of their 154 stable charges (3%), all in oxides.", "notes": ["In our tests on a few gas molecules, this PAW file for Hf, with its frozen core, made Hf 4f shifts from the HfO₂ molecule's line about 0.3 eV (19%) larger than all-electron ΔSCF's in PySCF."], "lines": [{"line": "Rh 3d", "atom": "Rh1", "which": "the defect's own Rh", "neighbours_in_r²SCAN": "6 O at 2.01 to 2.16 Å and 2 Hf at 2.59 Å", "Bader_charge_in_r²SCAN_e": 1.15, "against": "the line of Rh_Hf(-1) in the same crystal", "note": "With the hole the lowest empty level lies only 0.16 eV in PBEsol above the highest filled one, at this k-point. So some charge may have fallen towards that hole, or another final state may lie close by, and this shift is less sure.", "shift_eV": {"r²SCAN": 1.78, "HSE06": 1.8, "PBEsol": 1.79}, "agreement_between_methods": "The three methods agree on the sign. They span 0.02 eV, or 1% of their mean size.", "parts_in_r²SCAN_eV": {"initial_state": 2.06, "screening": -0.28}, "alignment_and_images_included_in_r²SCAN_eV": 0.89, "reference_sites_in_r²SCAN": [{"neighbours": "6 O at 1.98 to 2.23 Å", "Bader_charge_e": 1.38}]}, {"line": "O 1s", "atom": "O5", "which": "the O whose bonds the defect changes most, or one of several such, which is on or near a site of its own, 2.0 Å from the nearest part of the defect", "neighbours_in_r²SCAN": "1 Rh at 2.02 Å and 3 Hf at 2.13 to 2.22 Å", "Bader_charge_in_r²SCAN_e": -1.19, "against": "the line of O on the same kind of site in the perfect crystal", "shift_eV": {"r²SCAN": 1.38, "HSE06": 1.47, "PBEsol": 1.37}, "shift_from_the_mean_line_of_all_its_sites_eV": {"r²SCAN": 1.14, "HSE06": 1.21, "PBEsol": 1.13}, "agreement_between_methods": "The three methods agree on the sign. They span 0.10 eV, or 7% of their mean size.", "parts_in_r²SCAN_eV": {"initial_state": 1.64, "screening": -0.26}, "alignment_and_images_included_in_r²SCAN_eV": 0.65, "reference_sites_in_r²SCAN": [{"share": 0.5, "neighbours": "4 Hf at 2.14 to 2.25 Å", "Bader_charge_e": -1.35, "shift_from_the_mean_eV": 0.24}, {"is_this_atom's": true, "share": 0.5, "neighbours": "3 Hf at 2.04 to 2.14 Å", "Bader_charge_e": -1.29, "shift_from_the_mean_eV": -0.24}]}, {"line": "Hf 4f", "atom": "Hf8", "which": "the Hf whose bonds the defect changes most, or one of several such, which is on or near a site of its own, 2.6 Å from the nearest part of the defect", "neighbours_in_r²SCAN": "7 O at 2.03 to 2.29 Å and 1 Rh at 2.59 Å", "Bader_charge_in_r²SCAN_e": 2.58, "against": "the line of Hf in the perfect crystal", "shift_eV": {"r²SCAN": 0.51, "HSE06": 0.55, "PBEsol": 0.45}, "agreement_between_methods": "The three methods agree on the sign. They span 0.10 eV, or 20% of their mean size.", "parts_in_r²SCAN_eV": {"initial_state": 0.6, "screening": -0.09}, "alignment_and_images_included_in_r²SCAN_eV": 0.65, "reference_sites_in_r²SCAN": [{"neighbours": "7 O at 2.04 to 2.25 Å", "Bader_charge_e": 2.65}]}], "structure_in_r²SCAN": {"shape": "One Rh lies between the sites, with 6 O at 2.01 to 2.16 Å and 2 Hf at 2.59 Å.", "largest_force_eV_per_Å": 0.04, "triplet_above_the_closed_shell_at_this_structure_and_k_point_eV": 1.49, "nearest_and_most_shifted_atoms": {"columns": "atom, x, y and z (Å from the defect's middle), Bader charge (e), and initial-state shift (eV; Hf 4f, O 1s and Rh 3d) from its own site in the perfect crystal, or for one of the defect's own atoms from its reference", "rows": ["Rh1 0.000 0.000 0.000 +1.15 +2.06", "O2 0.015 -0.860 1.812 -1.20 +1.46", "O3 -0.016 0.859 -1.813 -1.20 +1.46", "O4 -0.564 1.730 0.875 -1.19 +1.64", "O5 0.564 -1.730 -0.876 -1.19 +1.64", "O6 -1.904 -1.026 0.012 -1.24 +1.30", "O7 1.906 1.027 -0.013 -1.24 +1.30", "Hf8 1.894 -0.264 -1.743 +2.58 +0.60", "Hf9 -1.895 0.264 1.743 +2.58 +0.60", "Hf10 1.302 -2.461 1.084 +2.65 +0.78", "Hf11 -1.303 2.461 -1.085 +2.65 +0.78", "O12 2.867 -1.300 0.047 -1.35 +0.47", "O13 -2.868 1.300 -0.048 -1.35 +0.48", "Hf14 1.235 2.847 1.133 +2.65 +0.56", "Hf15 -1.236 -2.847 -1.135 +2.65 +0.56", "O16 1.852 1.351 2.532 -1.35 +0.47", "O17 -2.786 -1.330 2.721 -1.35 +0.86", "O18 2.785 1.330 -2.724 -1.34 +0.86"]}, "references": {"Rh_Hf(-1)": "One Rh lies on a 7-fold site of Hf, with 6 O at 1.98 to 2.23 Å."}, "primitive_cell_Å": ["5.1136 0.0000 -0.0068", "0.0000 5.1816 0.0000", "-0.8647 0.0000 5.2237"], "supercell_matrix": [[-1, 2, -1], [1, 2, 1], [2, -1, -1]], "nearest_image_Å": 12.4}, "run_times": ["r²SCAN relaxation in VASP, with core levels and a triplet's single point, 2 runs (144 to 145 atoms): 1,085 to 1,392 s each on 16 vCPUs (AMD EPYC).", "r²SCAN relaxation of the perfect cell in VASP, with core levels and Bader charges (144 atoms): 341 s on 16 vCPUs (AMD EPYC).", "r²SCAN single point in VASP, and its Bader charges in critic2, 3 runs (144 to 145 atoms): 272 to 1,590 s each on 16 vCPUs (AMD EPYC).", "r²SCAN single points without a core hole and with each, in VASP, from a semilocal warm-up, 4 runs (144 to 145 atoms): 580 to 2,332 s each on 16 vCPUs (AMD EPYC, Intel Xeon).", "HSE06 single point without a core hole, in VASP, from a semilocal warm-up, 3 runs (144 to 145 atoms): 1,096 to 10,280 s each on 16 vCPUs (AMD EPYC, Intel Xeon).", "HSE06 single point with a core hole, in VASP, from a semilocal warm-up, 7 runs (144 to 145 atoms): 1,254 to 2,345 s each on 16 vCPUs (AMD EPYC, Intel Xeon).", "PBEsol single points without a core hole and with each, in VASP, from a semilocal warm-up, 4 runs (144 to 145 atoms): 370 to 670 s each on 16 vCPUs (AMD EPYC).", "PBEsol single point without a core hole, in VASP, from a semilocal warm-up (144 atoms): 222 s on 16 vCPUs (AMD EPYC)."]}